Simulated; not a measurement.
{"title": "Ligand's substitution by a radical, on α-cristobalite SiO₂(101) with 4.9 single silanols per nm²: first SiH₂(NEt₂)₂ binds at O–H and loses NEt₂ as HNEt₂; and in this step the radical OH replaces the grafted group's NEt₂, which leaves as a radical", "sort": "ligand's substitution by a radical", "process": "Steps of this sort occur in a plasma's half-cycle of atomic layer deposition. These molecules and this surface are one of many combinations that were calculated for comparison, and need not be a working process.", "equation": "O–SiH₂(NEt₂)* + OH → O–SiH₂(OH)* + NEt₂", "notation": "A star marks what is bound to the surface. The atoms before a grafted atom count the surface's hydrogens that its ligands have taken, and it may be bonded to more. NEt₂ is diethylamido.", "surface": "α-cristobalite SiO₂(101) with 4.9 single silanols per nm², carrying the product of O–H* + SiH₂(NEt₂)₂ → O–SiH₂(NEt₂)* + HNEt₂. Its Si atom is bonded to one O of the face's own", "molecules": ["SiH₂(NEt₂)₂, bis(diethylamino)silane (BDEAS)", "OH, hydroxyl radical"], "series": [{"series": "on α-cristobalite SiO₂(101) with 4.9 single silanols per nm²: first SiH₂L₂ binds at O–H and loses L as HL; and in this step the radical OH replaces the grafted group's L, which leaves as a radical", "what_changes": "the ligand L", "here": "NEt₂"}, {"series": "on α-cristobalite SiO₂(101) with 4.9 single silanols per nm²: first SiH₂(NEt₂)₂ binds at O–H and loses NEt₂ as HNEt₂; and in this step the radical OH replaces the grafted group's L, which leaves as a radical", "what_changes": "which ligand L reacts", "here": "NEt₂"}, {"series": "on α-cristobalite SiO₂(101) with 4.9 single silanols per nm²: first SiH₂(NEt₂)₂ binds at O–H and loses NEt₂ as HNEt₂; and in this step the radical R replaces the grafted group's NEt₂, which leaves as a radical", "what_changes": "the radical R", "here": "OH"}], "method": {"slab": "The slab was cut from the bulk crystal, with two sheets of tetrahedra. Its lowest layers are held at the bulk's places, and their cut bonds are capped with H. Its top was annealed with the learned potential PET-MAD-S 1.6, and r²SCAN+rVV10 then chose among several forms. The cell has r²SCAN+rVV10's own lattice constants. For this record DFT relaxed all but the 40 held atoms of the slab's 129 (Si₃₃C₄H₂₇NO₆₄), in a periodic cell of 12.86 by 12.86 Å at 99° (1.63 nm²) that is 25 Å high.", "dft": "Plane-wave PAW DFT in our DFT code, with a cutoff of 540 eV (around which the plane waves fade out), the Γ point alone, Gaussian smearing of 0.01 eV and a dipole correction. Each gas is one molecule in a box, at the same cutoff. Structures were converged on r²SCAN+rVV10's own forces, to 0.03 eV/Å unless a doubt says otherwise, by our optimiser, in which a learned potential only chooses the next point. Each energy is then a single point with a search for lower electronic states, magnetic ones included. The values in HSE06-D3(BJ), rev-vdW-DF2, RPBE and ωB97M-V are such single points on r²SCAN+rVV10's structures, and not those methods' own minima or saddles. RPBE has no dispersion term, so can put a state that dispersion binds, as it does a large adsorbed molecule, far too high.", "search": "The radical was set down by rule at the most open site, and the path was sought in DFT from there. A wider search, with a learned potential, gave no path that DFT followed without other bonds changing. Another path, or another reaction altogether, may exist.", "clusters": "A value “on a cluster” is the slab's in ωB97M-V, plus the named method's less ωB97M-V's on C4H14NO2Si, which is cut from each structure around the reacting atoms, with H on its 1 cut bonds. A gas is its own cluster. Those runs are our DFT code's, all-electron and scalar-relativistic, with the functionals in x2c-TZVPPall with added diffuse functions, and with no counterpoise correction. CCSD(T) is on restricted Hartree–Fock orbitals, with a frozen core and frozen natural orbitals, in x2c-TZVPPall, and MP2 adds the step to x2c-QZVPPall with diffuse functions, without extrapolating. Whatever the cluster leaves out, such as most of a molecule's binding by dispersion, stays the hybrid's. As a test of the cut, the change from r²SCAN+rVV10 to ωB97M-V in the reaction energy differs by 0.02 eV between cluster and slab, or 1% of that value.", "zero_point_terms": "They are harmonic, from the vibrations of 13 atoms at and around the reacting bonds, with all the others held. Each is for r²SCAN+rVV10's own states, and needn't suit a method whose value is between others. None is given for a value whose free molecule isn't wholly among those atoms."}, "known_errors": ["This sort of step hasn't been checked against measurements. Where 17 of our saddles' energies from the gas were set against experiments, mostly for small molecules on silicon and metals, r²SCAN+rVV10 was off by 0.38 eV on average (70% of their mean size), and too low in 16. On the same structures the error was 0.30 eV (55%) in rev-vdW-DF2, 0.28 eV (51%) in RPBE.", "On our structures, mostly of non-metals, VASP's single points repeated 133 of r²SCAN+rVV10's barriers to 0.008 eV on average (1% of their mean size), and 159 reaction energies to 0.012 eV (1%). A finer k-mesh moved such values by under 0.01 eV on average (under 1%), and by 0.17 eV at most.", "Energies are electronic ones, extrapolated to no smearing, with no zero-point, thermal or entropy terms and no spin–orbit coupling. They hold for this slab and coverage, and the slab's size wasn't varied for this case."], "reacting_bonds": {"site_and_mechanism": "at the grafted Si", "bonds_to_form": ["Si112–O130"], "bonds_to_break": ["Si112–N117"]}, "outcome": "No barrier was found along this path. DFT followed it downhill to the reacted state. It starts 0.19 eV below the reactants apart, with the gas's nearest atom 2.0 Å from one of the surface's. The path's largest rise is from the path's end to the products apart.", "values": [{"quantity": "barrier from the path's start to its end", "definition": "No saddle was found, in r²SCAN+rVV10. The other methods didn't test that.", "eV": {"r²SCAN+rVV10": 0.0}}, {"quantity": "largest rise", "definition": "Each method's own largest rise from one state to a later one, between the reactants and the products, among the states that it calculated. In r²SCAN+rVV10 it's from the path's end to the products apart.", "eV": {"r²SCAN+rVV10": 0.78, "CCSD(T) on a cluster": 0.76, "HSE06-D3(BJ)": 0.79, "rev-vdW-DF2": 0.77, "RPBE": 0.0, "ωB97M-V": 0.74}, "agreement": "The slab's 4 methods with dispersion span 0.05 eV, or 6% of r²SCAN+rVV10's value."}, {"quantity": "reaction energy", "definition": "The energy of the products apart less that of the reactants apart. It's negative where the step releases energy. The surface after was relaxed from this path's end, and may not be in its lowest form.", "eV": {"r²SCAN+rVV10": -1.32, "CCSD(T) on a cluster": -1.19, "HSE06-D3(BJ)": -1.22, "rev-vdW-DF2": -1.33, "RPBE": -1.9, "ωB97M-V": -1.21}, "agreement": "The slab's 4 methods with dispersion agree on the sign, and span 0.12 eV, or 9% of r²SCAN+rVV10's value. RPBE, without dispersion, has the same sign as r²SCAN+rVV10."}, {"quantity": "reaction energy to the lowest product found", "definition": "The same equation's energy, to the lowest product of a separate search over sites and conformers, which a learned potential proposed and DFT relaxed. No path to that product was calculated. This case's series take this value. Its route or site, before it relaxed: at the grafted Si. In it Si112 is bonded to H113, H114, O105 and O130; O130 is bonded to H131 and Si112.", "eV": {"r²SCAN+rVV10": -1.62, "HSE06-D3(BJ)": -1.51, "rev-vdW-DF2": -1.62, "RPBE": -2.08, "ωB97M-V": -1.5}, "agreement": "The slab's 4 methods with dispersion agree on the sign, and span 0.12 eV, or 7% of r²SCAN+rVV10's value. RPBE, without dispersion, has the same sign as r²SCAN+rVV10."}, {"quantity": "reaction energy before anything leaves", "definition": "The energy of the path's end less that of the reactants apart.", "eV": {"r²SCAN+rVV10": -2.1, "CCSD(T) on a cluster": -1.94, "HSE06-D3(BJ)": -2.01, "rev-vdW-DF2": -2.1, "RPBE": -1.9, "ωB97M-V": -1.95}, "agreement": "The slab's 4 methods with dispersion agree on the sign, and span 0.15 eV, or 7% of r²SCAN+rVV10's value. RPBE, without dispersion, has the same sign as r²SCAN+rVV10.", "zero_point_term_to_add_eV": {"r²SCAN+rVV10": 0.09}}, {"quantity": "desorption energy of what leaves", "definition": "The energy of the products apart less that of the path's end. It includes the surface's relaxation afterwards, and no barrier to it was searched for.", "eV": {"r²SCAN+rVV10": 0.78, "CCSD(T) on a cluster": 0.76, "HSE06-D3(BJ)": 0.79, "rev-vdW-DF2": 0.77, "RPBE": 0.0, "ωB97M-V": 0.74}, "agreement": "The slab's 4 methods with dispersion agree on the sign, and span 0.05 eV, or 6% of r²SCAN+rVV10's value."}], "states": {"about": "All of these are r²SCAN+rVV10's, unless a key names another method. An atom's number is its place in the cell, and a bonded neighbour is any atom within about 1.3 times the sum of the covalent radii, which at a saddle can be a mere contact. Energies count from the surface before the step, with any arriving gas far away. Stiff vibrations are the harmonic ones above 1300 cm⁻¹, of the atoms around the reacting bonds alone. Atoms' moments are Hirshfeld's. A slab's gap and edges are those of the whole thin slab at its k-points, surface states and underside included, so they aren't the material's own. Where a molecule has no bound empty level, its LUMO is a state of its box. The dipole is the whole cell's, and is positive where its positive end is on top.", "in_order": [{"state": "the surface before the step", "is": "a minimum", "lengths_Å": {"Si112–N117": 1.75}, "bonded_neighbours_Å": {"Si112": "H114 1.48, H113 1.48, O105 1.63, N117 1.75", "N117": "C118 1.48, C116 1.48, Si112 1.75"}, "bader_charges_e": {"Si112": 3.05, "N117": -1.5}, "gap_eV": {"r²SCAN+rVV10": 5.18, "HSE06-D3(BJ)": 6.03}, "band_edges_from_the_vacuum_eV": {"r²SCAN+rVV10": {"highest_filled": -6.23, "lowest_empty": -1.04}, "HSE06-D3(BJ)": {"highest_filled": -6.9, "lowest_empty": -0.87}}, "dipole_e_Å": 0.4}, {"state": "the arriving gas", "is": "a molecule of HO", "stiff_vibrations_per_cm": [3717], "bonded_neighbours_Å": {"O130": "H131 0.97"}, "bader_charges_e": {"O130": -0.56}, "moments_muB": {"molecule": 1.0, "O130": 0.96}, "homo_lumo_gap_eV": {"r²SCAN+rVV10": 2.34, "HSE06-D3(BJ)": 4.1}}, {"state": "the path's start", "is": "no minimum, but the point from which DFT's free relaxation began, as a rule placed it", "energy_eV": -0.19, "lengths_Å": {"Si112–O130": 2.78, "Si112–N117": 1.75}}, {"state": "the path's end", "is": "a minimum", "energy_eV": -2.1, "lengths_Å": {"Si112–O130": 1.63, "Si112–N117": 4.45}, "bonded_neighbours_Å": {"Si112": "H113 1.48, H114 1.48, O130 1.63, O105 1.65", "N117": "C118 1.44, C116 1.44", "O130": "H131 0.97, Si112 1.63"}, "bader_charges_e": {"Si112": 3.1, "N117": -0.89, "O130": -1.47}, "moments_muB": {"cell": 1.0, "N117": 0.7}, "gap_eV": {"r²SCAN+rVV10": 2.98, "HSE06-D3(BJ)": 4.09}, "dipole_e_Å": 0.21}, {"state": "the surface after the step", "is": "a minimum", "lengths_Å": {"Si112–O130": 1.62}, "stiff_vibrations_per_cm": [2156, 2275, 3638], "bonded_neighbours_Å": {"Si112": "H113 1.47, H114 1.49, O130 1.62, O105 1.64", "O130": "H131 0.97, Si112 1.62"}, "bader_charges_e": {"Si112": 3.11, "O130": -1.48}, "gap_eV": {"r²SCAN+rVV10": 6.27, "HSE06-D3(BJ)": 7.13}, "band_edges_from_the_vacuum_eV": {"r²SCAN+rVV10": {"highest_filled": -7.79, "lowest_empty": -1.52}, "HSE06-D3(BJ)": {"highest_filled": -8.52, "lowest_empty": -1.38}}, "dipole_e_Å": -0.01}, {"state": "the leaving gas", "is": "a molecule of C₄H₁₀N", "stiff_vibrations_per_cm": [1326, 1379, 1422, 1436, 2911, 2922, 2930, 2939], "bonded_neighbours_Å": {"N117": "C116 1.43, C118 1.43"}, "bader_charges_e": {"N117": -0.8}, "moments_muB": {"molecule": 1.0, "N117": 0.73}, "homo_lumo_gap_eV": {"r²SCAN+rVV10": 3.21, "HSE06-D3(BJ)": 4.29}}]}, "structures": {"about": "Positions in Å of the reacting groups and the atoms that hold them, with the vacuum along +z. The slab is periodic in its plane, so two bonded atoms may be printed a cell apart. The minima and saddles are r²SCAN+rVV10's.", "the path's start": "O105 4.92 11.73 14.25; Si112 4.33 12.26 15.66; H113 5.43 12.18 16.69; H114 3.75 13.62 15.60; C115 2.11 8.84 16.02; C116 3.33 9.75 16.12; N117 3.00 11.19 16.04; C118 2.01 11.66 17.02; C119 2.39 11.44 18.48; H120 1.51 9.07 15.14; H121 1.47 8.91 16.90; H122 2.45 7.80 15.93; H123 3.87 9.53 17.05; H124 4.00 9.52 15.30; H125 1.85 12.73 16.83; H126 1.05 11.18 16.81; H127 2.48 10.38 18.71; H128 3.34 11.92 18.71; H129 1.62 11.86 19.13; O130 6.81 13.47 15.94; H131 7.10 13.87 16.78", "the path's end": "O105 4.84 11.72 14.30; Si112 4.28 12.39 15.70; H113 5.38 12.39 16.67; H114 3.15 11.54 16.16; C115 2.08 7.25 16.14; C116 2.12 8.76 15.97; N117 0.98 9.42 15.40; C118 -0.31 8.78 15.48; C119 -0.97 9.08 16.83; H120 1.92 6.76 15.18; H121 1.31 6.92 16.83; H122 3.05 6.92 16.53; H123 2.29 9.24 16.96; H124 2.99 9.06 15.38; H125 -0.94 9.18 14.68; H126 -0.23 7.70 15.34; H127 -0.39 8.65 17.65; H128 -1.05 10.15 16.99; H129 -1.97 8.64 16.85; O130 3.83 13.94 15.51; H131 3.00 14.17 15.09"}, "run_times": ["search for the lowest product with the learned potential PET-MAD and D3(BJ), 2 runs (131 to 145 atoms): 764 to 860 s each on 16 vCPUs (AMD EPYC).", "first guesses at the step's saddles with the learned potential PET-MAD and D3(BJ) (145 atoms): 593 s on 16 vCPUs (AMD EPYC).", "relaxations with a learned potential, and not DFT (129 atoms): 47 s on one shared H100.", "checks of the proposed structures with the learned potential PET-MAD and D3(BJ) (145 atoms): 103 s on 8 vCPUs (AMD EPYC).", "r²SCAN+rVV10 relaxation in our DFT code, with the learned potential PET-MAD choosing the steps, 10 runs (112 to 129 atoms): 32 to 189 s each on 16 vCPUs (AMD EPYC, Intel Xeon).", "r²SCAN+rVV10 single point in our DFT code, with a search for lower electronic states, 12 runs (112 to 131 atoms): 43 to 213 s each on 16 vCPUs (AMD EPYC, AMD EPYC 9755, Intel Xeon).", "r²SCAN+rVV10 relaxation of a molecule in our DFT code, with the learned potential PET-MAD choosing the steps (33 atoms): 34 s on 16 vCPUs (AMD EPYC).", "r²SCAN+rVV10 single point of a molecule in our DFT code, with a search for lower electronic states (33 atoms): 33 s on 16 vCPUs (AMD EPYC).", "search for the step's paths with the learned potential PET-MAD and D3(BJ) (131 atoms): 10,926 s on 16 vCPUs (AMD EPYC).", "r²SCAN+rVV10 relaxation of a molecule in our DFT code, with the learned potential PET-MAD choosing the steps, 2 runs (2 to 15 atoms): 30 to 202 s each on 8 vCPUs (AMD EPYC, Intel Xeon).", "r²SCAN+rVV10 single point of a molecule in our DFT code, with a search for lower electronic states, 2 runs (2 to 15 atoms): 20 to 139 s each on 8 vCPUs (AMD EPYC, Intel Xeon).", "rev-vdW-DF2 single point of a molecule in our DFT code, with a search for lower electronic states, 2 runs (2 to 15 atoms): 20 to 95 s each on 8 vCPUs (AMD EPYC, Intel Xeon).", "RPBE single point of a molecule in our DFT code, with a search for lower electronic states, 2 runs (2 to 15 atoms): 9 to 73 s each on 8 vCPUs (AMD EPYC, Intel Xeon).", "HSE06-D3(BJ) single point of a molecule in our DFT code, with a search for lower electronic states (2 atoms): 11 s on 8 vCPUs (AMD EPYC).", "ωB97M-V single point of a molecule in our DFT code, with a search for lower electronic states (2 atoms): 33 s on 8 vCPUs (AMD EPYC).", "HSE06-D3(BJ) single point of a molecule in our DFT code, with a search for lower electronic states (15 atoms): 10 s on one H100.", "ωB97M-V single point of a molecule in our DFT code, with a search for lower electronic states (15 atoms): 20 s on one H100.", "rev-vdW-DF2 single point in our DFT code, with a search for lower electronic states, 2 runs (116 to 129 atoms): 99 to 133 s each on 16 vCPUs (Intel Xeon).", "RPBE single point in our DFT code, with a search for lower electronic states, 2 runs (116 to 129 atoms): 43 to 58 s each on 16 vCPUs (Intel Xeon).", "HSE06-D3(BJ) single point in our DFT code, with a search for lower electronic states (129 atoms): 326 s on 16 vCPUs (Intel Xeon).", "ωB97M-V single point in our DFT code, with a search for lower electronic states (129 atoms): 759 s on 16 vCPUs (Intel Xeon).", "HSE06-D3(BJ) single point in our DFT code, with a search for lower electronic states (116 atoms): 30 s on one H100.", "ωB97M-V single point in our DFT code, with a search for lower electronic states (116 atoms): 23 s on one H100.", "r²SCAN+rVV10 force constants by finite differences in our DFT code, 4 runs (116 to 131 atoms): 224 to 1,268 s each on 16 vCPUs (AMD EPYC, Intel Xeon).", "r²SCAN+rVV10 force constants by finite differences in our DFT code, 2 runs (2 to 15 atoms): 64 to 1,025 s each on 8 vCPUs (AMD EPYC, Intel Xeon).", "r²SCAN+rVV10 search for saddles and their ends in our DFT code, with the learned potential PET-MAD choosing the steps (131 atoms): 1,433 s on 16 vCPUs (AMD EPYC).", "rev-vdW-DF2 single points on 2 structures in our DFT code, with a search for lower electronic states (131 atoms): 195 s on 16 vCPUs (AMD EPYC).", "RPBE single points on 2 structures in our DFT code, with a search for lower electronic states (131 atoms): 111 s on 16 vCPUs (Intel Xeon).", "HSE06-D3(BJ) single points on 2 structures in our DFT code, with a search for lower electronic states (131 atoms): 26 s on one H100.", "ωB97M-V single points on 2 structures in our DFT code, with a search for lower electronic states (131 atoms): 57 s on one H100.", "single points of a molecule or a capped cluster in HSE06-D3(BJ), ωB97M-V, r²SCAN+rVV10, in a triple-zeta basis, in our DFT code, 5 runs (2 to 22 atoms): 5 to 56 s each on 8 vCPUs (AMD EPYC, AMD EPYC 9755, Intel Xeon).", "CCSD(T) of a molecule or a capped cluster in a triple-zeta basis, with MP2 in a quadruple-zeta one, in our DFT code, 2 runs (20 to 22 atoms): 292 to 394 s each on 16 vCPUs (AMD EPYC, Intel Xeon).", "CCSD(T) of a molecule or a capped cluster in a triple-zeta basis, with MP2 in a quadruple-zeta one, in our DFT code, 3 runs (2 to 15 atoms): 6 to 464 s each on 8 vCPUs (AMD EPYC, Intel Xeon)."]}